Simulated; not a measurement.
{"formula": "Pb2LaUS6", "space_group": "R3", "property": "refractive index and optical absorption", "method": {"name": "r²SCAN+rVV10 by independent particles, moved to HSE06's gap, without excitons, local fields, phonons or spin–orbit coupling", "program": "dft", "known_error": "We have no test on magnets, and in our tests on 54 other crystals with direct gaps over 1.2 eV, it missed the refractive index measured below the gap by 3% on average."}, "notes": ["Spin–orbit coupling, which is left out, splits a partly filled f shell, and may change the gap and this spectrum markedly.", "The onsets share the error of HSE06's gap. We have no test on such magnets, and in our tests on four magnetic dioxides of actinides HSE06 missed the measured gap by 0.3 eV on average.", "The remaining notes are on the crystal's structure and ground state.", "A partly filled 5f shell has several states in r²SCAN, and a calculation can end in one that is up to 0.1 eV per atom above the lowest, with another gap and another ranking of the magnetic orders.", "The ground state's moments on uranium are the spins alone, without the orbital moments that spin–orbit coupling brings. The real moments on uranium, and their order, may be quite different, or they may vanish.", "r²SCAN puts the filled 5f levels of uranium too high and the empty ones too low, so the real gap may be much wider than r²SCAN's.", "With spin–orbit coupling a gap in r²SCAN+rVV10 is usually too narrow, so it needn't be nearer the real one than the gap without.", "r²SCAN+rVV10 can choose the wrong magnetic order, or give one to a crystal that really has none."], "caution": "Some of these results are doubtful; see the notes after them.", "structure": {"cell": {"a": 7.262, "c": 18.337}, "sites": [["Pb", "3a", 0, 0, 0], ["Pb", "3a", 0, 0, 0.4938], ["La", "3a", 0, 0, 0.208], ["U", "3a", 0, 0, 0.7013], ["S", "9b", 0.0003, 0.3885, 0.4411], ["S", "9b", 0.0618, 0.6871, 0.2777]], "relaxed_in": "r²SCAN+rVV10", "starting_structure": "a calculated one from the Alexandria database"}, "values": {"refractive_index_at_long_wavelengths": 2.68, "electronic_permittivity": 7.18, "refractive_index_at_589_nm": 2.98, "refractive_index_at_589_nm_by_polarisation": {"across c": 3.02, "along c": 2.89}, "birefringence_at_long_wavelengths": 0.091, "birefringence_at_589_nm": 0.14, "abbe_number": null, "onset_of_direct_absorption_at_1_per_μm_eV": 2.28, "onset_above_band_gap_eV": 0.07, "onset_of_direct_absorption_at_10_per_μm_eV": 2.61, "direct_absorption_at_589_nm_per_μm": 0, "efficiency_of_an_ideal_solar_cell_0.5_μm_thick_by_direct_absorption_percent": 14.8}, "ground_state": {"method": "r²SCAN+rVV10", "program": "dft", "energy_above_hull_meV_per_atom": 86, "magnetic_order": "antiferromagnetic"}, "notes_on_the_results": {"notes": ["Every transition is moved up by 0.80 eV, which makes the least direct gap 2.23 eV, as in HSE06. The band gap in HSE06 is 2.21 eV, and without phonons nothing is absorbed between the two.", "The transition across r²SCAN+rVV10's least direct gap is weak: its Kane energy 2|p|²/m is 0.03 eV, as a mean over polarisations (0.04 across c and 0.00 along c). The first transition at that point whose mean Kane energy is 1 eV or more lies 2.48 eV higher.", "Some polarisation reaches 1 per μm at 2.23 eV, and at 2.53 eV all of them do, a spread of 0.30 eV. By axis, it is first reached at 2.25 eV across c and 2.38 eV along c. In between, the strongest absorption falls back to 0.80 per μm, at 2.33 eV.", "Up to 9 eV, the mean ε₂, smoothed by 0.1 eV, has a peak of 13 at 5.1 eV.", "The mean index rises by 0.4888 from 656 to 486 nm, for an Abbe number of 4.1, which doesn't count, since the crystal absorbs at or near those wavelengths.", "Sunlight (AM1.5G) offers 10.5 mA/cm² above the band gap of 2.21 eV, of which a film 500 nm thick on a mirror, with no reflection at its front, absorbs 8.5. With only the radiative loss of a perfect absorber with that gap, a film's efficiency would be 14.8%.", "In a magnet one shift for all transitions is crude, and those within an ion's own shell, which colour many such crystals, are missing. With Pb and uranium, spin–orbit coupling could lower the edge by anything from almost nothing to about 1.2 eV, and no value from this spectrum is corrected for that. If p, d or f levels of Pb and uranium form a band edge, spin–orbit coupling mixes them, which can brighten a weak or forbidden transition, though not one that parity forbids, and can shrink the spread between polarisations. r²SCAN+rVV10 misplaces the f levels of La and uranium, so the transitions from or to them are unreliable.", "The order of its spins splits polarisations that the given structure makes alike, so the spread of the onsets is unsure, and the birefringence may owe something to that order.", "The remaining notes are on the crystal's structure and ground state.", "The spins lie 7.3 Å or more apart and hardly couple, so they would be paramagnetic at all but the lowest temperatures."]}, "run_times": {"this_property": ["HSE06 single point with band energies, 2 runs (20 atoms, 18 k-points, bands at 8 k-points, spin-polarised): 15 min each on 32 vCPUs (Intel Xeon).", "PBEsol+U single point, 2 runs (20 atoms, 4 k-points, spin-polarised): 23 to 35 s each on 4 vCPUs (Intel Xeon).", "PBEsol+U search for the lowest filling of the orbitals (20 atoms, 4 k-points, spin-polarised, light settings): 36 s on 4 vCPUs (Intel Xeon).", "r²SCAN+rVV10 single point with independent-particle optics, 2 runs (20 atoms, 100 k-points, spin-polarised): 10 min (1 k-point for the optics, 79 empty bands) and 2.3 h (147 empty bands, k·p interpolation between the k-points) on 16 vCPUs (Intel Xeon).", "Together these used 55 vCPU-hours."]}}